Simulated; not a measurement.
{"formula": "CaTiO3", "space_group": "Pnma", "property": "point defect", "of": {"defect": "Nb on Ti's site"}, "method": {"name": "r²SCAN supercell at one k-point, searched from several starting structures in PBEsol, relaxed in VASP, given its energies by single points in our DFT code, corrected for its size, and set against HSE06's band edges", "program": "VASP 6.6.1 for the supercells' structures, with our DFT code for their energies, our DFT code for the band edges and the permittivity, and pydefect 0.10.1 for the correction", "known_error": "Twenty donors' levels were 0.15 eV from measured ones on average, but the seven deeper than 0.1 eV were 0.4 off and the worst 1.4; formation energies were 0.5 eV off for Schottky and Frenkel pairs, nearly all in halides, and a like calculation of neutral oxygen vacancies was 0.8 eV off. All those tests but the oxygen vacancies' had VASP's energies for the supercells, and not our DFT code's. The cells weren't relaxed again in our DFT code, which would usually change the energies only slightly."}, "notes": ["Charges from +1 to −1 were calculated, in a supercell of 80 atoms whose images lie 10.7 Å apart. There, at one mean-value k-point, away from Γ, VASP relaxed eight defect structures with PBEsol, and then, with r²SCAN, the best at each charge that the defect held. A relaxation stops, often at its first step in the second functional, once it is predicted to gain under 4 meV more in the first or 8 meV in the second, and that gain is counted. One that runs out of steps may have up to 50 meV left. The size correction (after Kumagai and Oba) uses a static permittivity taken as over 200. In our DFT code's perturbation theory with r²SCAN a polar vibration is imaginary, at 34i cm⁻¹, so the crystal has no static permittivity of its own, and that vibration is taken as real and very soft.", "Only the nearest neighbours are listed, so longer bonds may be left out. In such a compound of Ti, HSE06's gap may be too wide as well as too narrow, and the levels' depths err with it. The edges' error also passes into the formation energies of charged states, and of those with a shallow or localised carrier.", "The remaining notes are on the crystal's structure and ground state.", "The gap in r²SCAN is typically 20 to 30% too narrow, by our tests."], "caution": "Some of these results are doubtful; see the notes after them.", "structure": {"cell": {"a": 5.451, "b": 7.624, "c": 5.362}, "sites": [["Ca", "4c", 0.042, 0.25, 0.4913], ["Ti", "4a", 0, 0, 0], ["O", "4c", 0.481, 0.25, 0.5768], ["O", "8d", 0.21, 0.5403, 0.7094]], "relaxed_in": "r²SCAN", "starting_structure": "a measured one from the Crystallography Open Database"}, "values": {"host_band_gap_eV": 3.92, "stable_charges": [1, 0], "further_charges_may_be_stable": true, "transition_levels": [{"charges": "+1/0", "above_valence_band_eV": 3.92, "below_conduction_band_eV": 0.0, "kind": "shallow donor"}], "formation_energy_with_fermi_level_at_valence_band_top_eV": {"+1": -3.75, "0": 0.17}, "formation_energy_with_fermi_level_in_mid_gap_eV": -1.79, "growth_for_these_energies": {"favours_the_defect": "most", "chemical_potentials_from_elements_at_0_K_eV": {"Nb": -0.9, "Ti": -2.53}, "in_equilibrium_with": ["solid Ca₂Nb₂O₇ from the Materials Project", "solid CaNb₂O₄ from the Materials Project", "solid Ca₄Nb₂O₉ from the Materials Project"]}}, "ground_state": {"method": "r²SCAN", "program": "our DFT code", "energy_above_hull_meV_per_atom": 0, "magnetic_order": "none"}, "notes_on_the_results": {"notes": ["By its imaginary polar vibration the perfect crystal would distort at 0 K, and these numbers are for the undistorted form.", "Aligned by the mean electrostatic potential, HSE06's valence-band top lies 0.67 eV below r²SCAN's, and its conduction-band bottom 0.44 eV above r²SCAN's, whose gap is 2.81 eV with the supercell's settings. Unless it is said below, a deep level stays put while those edges move, so its depth changes by that edge's shift.", "The formation energies and levels are from single points in our DFT code with r²SCAN, at the same k-point, on the structures that VASP relaxed: the perfect cell's and the defect's at a charge of +1. The elements' energies are our DFT code's too, as the chemical potentials are. The structures, the spins, the orbitals that decide which states count and the band masses are VASP's. So are r²SCAN's own gap and band edges above.", "The level (+1/0) is shallow: no deeper state of its electron was found by a search that began in PBEsol, and a hydrogen-like model with a calculated band mass of 0.87 free-electron masses binds it by under 0.01 eV.", "At a charge of +1, it has 6 O at 1.99 Å, where Ti had 6 O at 1.96 Å.", "Where Nb has a partly filled d or f shell, its levels are less sure, since r²SCAN misplaces such a shell. At a charge of −1 the extra electrons spread widely from each of the search's usual starting structures that settled in PBEsol, whose conduction band lies too low. So four distorted starting structures were relaxed again at a k-point where that band lies 0.23 eV higher. None gave a settled structure with those electrons localised in the gap. A DX centre isn't ruled out.", "O₂ is taken as no richer than at 1000 K and 1 bar, and all else is at 0 K. With the Fermi level less than 3.75 eV above the valence-band top its energy is below zero, so it would form until it had pushed the Fermi level back."]}, "run_times": {"this_property": ["Our DFT code, r²SCAN single point, 3 runs: from 8 s (20 atoms, 36 k-points) to 1.7 min (80 atoms, 1 k-point, charged cell) on 4 vCPUs, summing to 3.2 min.", "Our DFT code, HSE06 single point with band energies (20 atoms, 54 k-points, bands at 3 k-points): 67 s on 16 vCPUs (AMD EPYC).", "Our DFT code, r²SCAN single point with band energies (20 atoms, 96 k-points, bands at 4 k-points): 17 s on 4 vCPUs (AMD EPYC).", "Our DFT code, r²SCAN DFPT Γ-point phonons, permittivity and Born charges with their ground state (20 atoms, 72 k-points, further k-points of its own for the field's response): 75 s on 16 vCPUs (AMD EPYC).", "Our DFT code, r²SCAN DFPT Γ-point phonons with their ground state (20 atoms, 280 k-points): 2.1 min on 16 vCPUs (AMD EPYC).", "pydefect, finite-size charge corrections, 9 runs: 2 to 3 s each on 4 vCPUs, summing to 20 s.", "Its runs, timed or not, include those on the perfect crystal, and any on an element, but not those behind its hull of competing phases."]}}